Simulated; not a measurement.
{"material": "amorphous Si₆₄B₂₉Al₇ oxynitride with 64% N", "nominal_atomic_percent": {"Al": 2.94, "B": 12.19, "N": 37.1, "O": 20.87, "Si": 26.9}, "how_its_cells_were_made": "The learned potential PET-MAD-S 1.6 cooled 6 melts of about 100 atoms (starting temperature 3800 to 4200 K) at 110 to 120 K/ps, with its pressure corrected to DFT's, to 45% of their starting temperature, and then to 300 K in a few ps. VASP, in r²SCAN+rVV10 without spin, then relaxed each glass's atoms and volume at 0 K. Springs kept the hot anions from pairing. So fast a quench leaves more disorder than a real glass has, and the composition may really crystallise or unmix.", "caution": "Some of these results are doubtful; see the notes after them.", "cell": "Number 6 of 6. One cell's values scatter about the glass's.", "atoms_in_the_cell": {"Al": 3, "B": 12, "N": 37, "O": 21, "Si": 27}, "structure": {"method": "A learned potential's quench, last relaxed in r²SCAN+rVV10 by our DFT code.", "cubic_cell_side_angstrom": 10.593, "positions_angstrom": {"Al": [[6.3, 0.07, 4.9], [1.0, 0.78, 9.33], [4.49, 7.86, 1.64]], "B": [[7.23, 1.39, 0.88], [2.04, 7.85, 0.85], [9.87, 0.59, 1.34], [5.11, 6.85, 7.91], [0.57, 3.47, 2.37], [7.78, 2.2, 9.43], [9.54, 9.07, 8.61], [6.04, 4.43, 5.7], [2.81, 5.52, 1.93], [3.62, 3.47, 0.95], [5.34, 10.23, 0.71], [5.98, 4.24, 8.16]], "N": [[6.45, 7.16, 8.3], [5.96, 6.85, 1.17], [8.16, 6.5, 0.2], [0.07, 4.01, 6.49], [9.42, 0.84, 6.32], [3.33, 5.33, 3.28], [2.47, 0.14, 3.19], [8.64, 1.45, 1.29], [0.4, 5.99, 10.24], [10.17, 8.02, 9.24], [4.39, 9.26, 0.42], [6.85, 2.45, 10.51], [1.2, 1.64, 7.65], [6.63, 4.7, 6.93], [9.02, 5.83, 8.09], [3.84, 2.71, 10.42], [10.15, 10.3, 2.48], [0.89, 1.78, 4.93], [7.55, 7.13, 5.99], [6.33, 0.34, 1.09], [3.3, 9.63, 5.6], [0.19, 1.08, 0.34], [5.47, 2.96, 8.17], [2.35, 6.99, 5.33], [2.43, 7.76, 9.99], [5.94, 4.82, 9.51], [10.54, 3.76, 1.07], [4.15, 8.25, 3.4], [7.46, 1.25, 8.37], [5.52, 4.23, 4.56], [4.04, 6.36, 7.43], [5.99, 9.38, 6.22], [2.57, 4.55, 0.93], [2.61, 6.97, 1.84], [8.33, 9.22, 7.83], [6.77, 1.58, 5.81], [1.14, 6.45, 7.57]], "O": [[8.08, 6.47, 3.22], [5.07, 0.19, 3.78], [7.92, 8.74, 2.08], [0.83, 9.7, 6.3], [1.23, 3.74, 9.14], [9.85, 6.21, 5.39], [1.46, 2.44, 2.42], [7.93, 0.22, 4.03], [4.69, 0.74, 7.29], [1.43, 8.98, 1.27], [0.28, 4.12, 3.57], [4.18, 8.97, 8.24], [2.57, 4.27, 6.85], [2.38, 10.4, 9.4], [9.12, 8.57, 4.38], [9.07, 2.72, 9.48], [8.97, 2.83, 4.58], [1.23, 8.64, 3.91], [3.37, 2.64, 4.25], [10.03, 10.43, 8.69], [4.49, 3.42, 2.06]], "Si": [[3.04, 6.96, 3.71], [0.57, 0.79, 6.31], [4.22, 3.88, 3.59], [7.54, 6.05, 7.31], [10.32, 5.65, 6.88], [10.53, 3.26, 4.93], [1.17, 9.73, 2.68], [1.36, 3.34, 7.55], [2.13, 1.74, 3.72], [4.45, 9.79, 6.86], [1.85, 8.7, 5.46], [6.52, 6.2, 10.27], [8.33, 1.51, 5.21], [1.11, 4.49, 0.0], [7.08, 8.43, 7.02], [9.45, 6.48, 9.7], [3.8, 9.84, 3.93], [8.64, 7.05, 4.68], [1.09, 7.15, 9.16], [9.73, 2.44, 0.36], [2.6, 5.94, 6.74], [8.7, 0.31, 7.74], [3.35, 9.19, 9.64], [7.59, 7.15, 1.77], [8.78, 9.61, 3.19], [6.07, 1.62, 7.36], [5.34, 3.04, 9.92]]}}, "density": {"method": "The volume that VASP's r²SCAN+rVV10 gave after the learned potential's quench.", "known_error": "It was 4% from the measured density (root mean square) in 45 oxide glasses and dense films.", "g_per_cm3": 2.55}, "thermal_conductivity": {"method": "Calculated by the harmonic theory of Allen and Feldman, in r²SCAN+rVV10 without spin, by our plane-wave PAW DFT code. That relaxed the cell's atoms again at its volume, to 0.003 eV/Å, and found its force constants by perturbation theory, at 500 eV and Γ. They were interpolated to 4×4×4 wavevectors, with the long-ranged forces of the Born charges. A mode's diffusivity sums its couplings to the others by the heat flux, and we gave that sum's delta function a Gaussian's standard deviation of 1.9 meV, which is four spacings of the lower half of the modes. The modes have Bose–Einstein statistics, and the structure is frozen at every temperature. Anharmonicity, the long free paths of sound waves, any electrons' heat and a film's interfaces are left out.", "known_error": "It usually reads low, and it failed its check on films. For about 55 bulk oxide glasses at room temperature, it gave a median 0.8 of the measured value, and 0.65 to 1.1 for eight in ten. About a quarter of those were measured as diffusivities, which we multiplied by our own heat capacities. For 19 oxide and nitride films the median was 0.8 too, but that range was 0.5 to 1.6, and it predicted the changes between one laboratory's films no better than assuming none. In–Zn and In–Ga–Zn oxides read 0.45 to 0.75, and no oxide of Hf or Zr could be checked. Other temperatures are nearly unchecked, and the cold values can be much lower still, as Si₃N₄'s was at 100 K.", "at_300_k_w_per_m_k": 1.02, "along_x_y_and_z_at_300_k_w_per_m_k": [1.01, 0.944, 1.12], "by_temperature_w_per_m_k": {"100 K": 0.409, "150 K": 0.627, "200 K": 0.795, "250 K": 0.924, "300 K": 1.02, "400 K": 1.16, "500 K": 1.25, "600 K": 1.3}}, "dielectric_response": {"method": "Perturbation theory in r²SCAN+rVV10 by our DFT code, on a shifted 2×2×2 mesh, with the ions' part from the harmonic modes at Γ. One soft mode can dominate that part in a cell.", "known_error": "These weren't themselves checked against measurements. In 356 oxide cells both constants were a median 2% above those of a method in VASP, whose static constant erred by about 25% against measured oxides. That one was 1.6 to 1.8 times too high for five of nine films with much La or Zr, and only 0.4 to 0.6 of the four highest measured constants, those of Nb₂O₅, SrTa₂O₆, LaLuO₃ and a bismuth borate.", "electronic_dielectric_constant": 3.23, "static_dielectric_constant": 6.21, "mean_born_charges_e": {"Al": 2.77, "B": 1.97, "N": -2.17, "O": -1.85, "Si": 3.23}}, "notes_on_the_results": {"caution": ["In this cell, as last relaxed in r²SCAN+rVV10 by our DFT code, boron has only two neighbours within 2 Å at 3 of 12 sites. The learned potential's fast quench often leaves such atoms, which a real glass needn't have. In r²SCAN+rVV10, cells with them typically have a harmonic mode at 1,800 to 2,100 cm⁻¹, which cells without them lack."]}, "run_times": ["r²SCAN+rVV10 relaxation, perturbation theory with a field and Allen–Feldman sums in our DFT code (100 atoms): 257 s on 16 vCPUs (AMD EPYC)."]}